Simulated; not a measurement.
{"formula": "ZrFe2BC", "space_group": "Cmcm", "property": "Bader charges", "method": {"name": "r²SCAN, with Bader's analysis of the density", "program": "our DFT code", "known_error": "In our tests on over 100 crystals, our DFT code's and VASP's mean charges of an element differed by 0.01 e in the median, and by about 0.3 e at most, in perchlorates, where our DFT code's match a calculation with all the electrons."}, "notes": ["A Bader charge is not an oxidation state: in a salt it's usually smaller, and in an alloy it also counts how the atoms share the space.", "Our own script averages the atoms' charges, and gives any maximum of the density on a bond between two like atoms of a non-metal or metalloid to those atoms.", "Electrons between the atoms, as in an electride, count as an atom's unless the density has a maximum there.", "The remaining notes are on the crystal's structure and ground state.", "r²SCAN puts the magnetic metals Cr, Fe and Co too low in energy beside many of their compounds, so one that has been made can seem unstable, most of all where that element is among its competing phases.", "r²SCAN can give a metal moments that are too large, or that the real one lacks, and can choose the wrong order."], "caution": "The crystal's structure or ground state is in some doubt; see the notes after the results.", "values": {"mean_charges_e": {"Zr": 1.92, "Fe": 0.32, "B": -0.89, "C": -1.67}, "mean_basin_volumes_Å3": {"Zr": 11.9, "Fe": 10.4, "B": 10.6, "C": 11.6}}, "structure": {"cell": {"a": 3.291, "b": 10.106, "c": 6.595}, "sites": [["Zr", "4c", 0, 0.4587, 0.25], ["Fe", "8f", 0, 0.1771, 0.0639], ["B", "4c", 0, 0.7372, 0.25], ["C", "4a", 0, 0, 0]], "relaxed_in": "r²SCAN", "starting_structure": "a calculated one from the Alexandria database"}, "ground_state": {"method": "r²SCAN", "program": "our DFT code", "energy_above_hull_meV_per_atom": 149, "magnetic_order": "antiferromagnetic"}, "notes_on_the_results": {"notes": ["The remaining notes are on the crystal's structure and ground state.", "Against the structure on which the magnetic orders were first compared, the lowest one's relaxation strains the crystal by up to 1.9%."]}, "run_times": {"this_property": ["Our DFT code, r²SCAN single point with Bader charges (20 atoms, 384 k-points, spin-polarised): 52 s on 16 vCPUs (AMD EPYC)."]}}